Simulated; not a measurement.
{"formula": "Mg4AgIn2", "space_group": "Cmmm", "property": "orbital make-up of the electronic states", "method": {"name": "r²SCAN, with Löwdin's projections of the states", "program": "our DFT code", "known_error": "In our tests on 61 crystals, our DFT code and VASP agreed within 0.05 eV on a centre and 1 point on a share nine times in ten, but another choice of orbitals often changes a share by 10 to 60% of itself, and typically moves a centre by 0.1 eV, or by 0.3 for an early metal's d and 0.7 for a metal's p."}, "notes": ["Our DFT code projects the states on free atoms' orbitals, made orthogonal by Löwdin's method, and our own script averages over energy, so counts and shares are approximate.", "A shell's centre is the mean energy of the middle 80% of its filled states, over all its element's atoms, and its marks are the means around their 10% and 90% points. Its count includes its share of the bonds, so a formally empty shell has one too.", "Energies are from the Fermi level, and states are counted down to −12 eV, or −17 for In 5s and In 5p. A shell may have gaps between its marks, so its centre is a mean and needn't be a level. Weight in a distant band can pull a mark far out, and the centre too.", "Densities of states are of both spins, and are converged to about 5%, except beside narrow peaks and in dips. Those at the Fermi level are averaged over about 0.1 eV, so beside a steep edge they take in its tail.", "The rest of the states lies in shells that aren't named, such as most elements' outer s, or in no orbital, as between the atoms. Most metals' empty p shells aren't projected on, so their neighbours' counts and shares take in part of that weight.", "These states are calculated without spin–orbit coupling, which would split In 5p."], "structure": {"cell": {"a": 7.844, "b": 8.622, "c": 4.671}, "sites": [["Mg", "4e", 0.25, 0.25, 0], ["Mg", "4j", 0, 0.1986, 0.5], ["Ag", "2a", 0, 0, 0], ["In", "4h", 0.3068, 0, 0.5]], "relaxed_in": "r²SCAN", "starting_structure": "a calculated one from the Alexandria database"}, "values": {"filled_shells": {"Ag 4d": {"electrons_per_atom": 9.8, "centre_eV": -5.47, "lower_mark_eV": -5.8, "upper_mark_eV": -4.9}, "In 5s": {"electrons_per_atom": 1.6, "centre_eV": -5.52, "lower_mark_eV": -7.9, "upper_mark_eV": -1.5}, "In 5p": {"electrons_per_atom": 3.1, "centre_eV": -2.6, "lower_mark_eV": -5.8, "upper_mark_eV": -0.5}}, "states_at_the_fermi_level_per_eV_per_atom": 0.31, "mean_states_per_eV_per_atom_in_ranges_from_the_fermi_level": {"−1.5 to 0 eV": 0.36, "−0.3 to 0 eV": 0.32, "0 to 0.3 eV": 0.31, "0 to 1.5 eV": 0.35}, "shares_at_the_fermi_level_percent": {"In 5p": 51, "In 5s": 9, "Ag 4d": 2, "the rest": 38}, "states_at_the_fermi_level_per_eV_per_atom_of_its_element": {"Ag 4d": 0.033, "In 5s": 0.1, "In 5p": 0.56}}, "ground_state": {"method": "r²SCAN", "program": "our DFT code", "energy_above_hull_meV_per_atom": 73, "magnetic_order": "none"}, "notes_on_the_results": {"notes": ["Within 1.5 eV of the Fermi level the density of states, per eV and atom and averaged over about 0.1 eV, is highest (0.41) at +1.35 eV. Within 1.5 eV of the Fermi level it is lowest (0.30) at −0.05 eV."]}, "run_times": {"this_property": ["Our DFT code, r²SCAN single point with density of states (7 atoms, 288 k-points, 2,016-point k-mesh for the density of states): 19 s on 16 vCPUs (Intel Xeon)."]}}